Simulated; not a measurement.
{"formula": "SrCuAu4Ga2", "space_group": "R-3m", "property": "plasma frequency and Fermi velocity", "method": {"name": "r²SCAN", "program": "The DFT code and BoltzTraP2 26.3.1", "known_error": "In our tests on 28 metals, its plasma frequencies missed the measured ones by 13% in the median and were mostly too high, most of all in the magnets Fe and FeSn, at 1.7 and 2.6 times the measured."}, "notes": ["BoltzTraP2 interpolated the bands from 1008 irreducible k-points. The sums over the Fermi surface are at 300 K, without spin–orbit coupling. The plasma frequency is Drude's, unscreened. All electrons are taken to have one mean free path λ, which isn't calculated. Correlations that make electrons heavier are left out."], "values": {"plasma_frequency_eV": 5.78, "rms_fermi_velocity_1e5_m_per_s": 8.54, "resistivity_times_mean_free_path_1e-16_ohm_m2": 13.1, "lowest_plasma_frequency_eV": 2.79, "highest_plasma_frequency_eV": 6.8, "resistivity_times_mean_free_path_along_best_axis_1e-16_ohm_m2": 9.79, "resistivity_times_mean_free_path_along_worst_axis_1e-16_ohm_m2": 41.9}, "structure": {"cell": {"a": 4.405, "c": 27.949}, "sites": [["Sr", "3a", 0, 0, 0], ["Cu", "3b", 0, 0, 0.5], ["Au", "6c", 0, 0, 0.1391], ["Au", "6c", 0, 0, 0.4064], ["Ga", "6c", 0, 0, 0.2413]], "relaxed_in": "r²SCAN", "starting_structure": "a calculated one from the Alexandria database"}, "ground_state": {"method": "r²SCAN", "program": "dft", "energy_above_hull_meV_per_atom": 94, "magnetic_order": "none"}, "notes_on_the_results": {"notes": ["The plasma frequency is 6.80 eV in the ab plane and 2.79 along c, with a root mean square of 5.78. On their own k-mesh, these sums have 0.34 states per eV and atom at the Fermi level.", "The resistivity times λ is 9.79 × 10⁻¹⁶ Ω m² in the ab plane and 41.9 along c, with a harmonic mean of 13.1."]}, "run_times": {"this_property": ["r²SCAN single point with band energies (8 atoms, 392 k-points, bands at 66 k-points): 14 s on 4 vCPUs (AMD EPYC).", "r²SCAN single point with band energies, 6 runs (8 atoms, 392 k-points): from 12 s (bands at 438 k-points) to 20 s (bands at 1,008 k-points) on 16 vCPUs (AMD EPYC), summing to 97 s.", "BoltzTraP2, band interpolation and Boltzmann transport, 4 runs (8 atoms, 6 bands): from 9 s (66 irreducible k-points) to 15 s (1,008 irreducible k-points) on 4 vCPUs (AMD EPYC), summing to 44 s.", "Together these used 30 vCPU-minutes."]}}